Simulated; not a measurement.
{"formula": "CaMgPt2Ga", "space_group": "I-4m2", "property": "electric field gradients and quadrupole couplings", "method": {"name": "r²SCAN", "program": "dft", "known_error": "These runs use's own PAW data, which differ from the ground state's."}, "notes": ["The gradients are for atoms at rest. Vzz is the tensor's principal value of largest size. A coupling is the size of eQVzz/h, for the isotope's tabulated quadrupole moment Q (Stone, IAEA, INDC(NDS)-0833, 2021).", "Spin–orbit coupling is left out, which can move the gradients at and beside Pt. In our tests it moved some heavy elements' by next to nothing, and Bi's in Bi₂Se₃ by over half.", "We haven't compared a gradient at Pt with measurement, so the known error doesn't cover it."], "caution": "Some of these results are doubtful; see the notes after them.", "values": {"sites": {"Ca": {"Vzz_1e21_V_per_m2": 3.33, "asymmetry": 0.0, "isotope": "43Ca", "quadrupole_coupling_size_MHz": 3.29, "highest_NQR_line_MHz": 0.705}, "Mg": {"Vzz_1e21_V_per_m2": 0.2, "asymmetry": 0.0, "isotope": "25Mg", "quadrupole_coupling_size_MHz": 0.975, "highest_NQR_line_MHz": 0.292}, "Pt": {"Vzz_1e21_V_per_m2": -24.5, "asymmetry": 0.47, "Vzz_axis": "along c (towards a neighbouring Pt)"}, "Ga": {"Vzz_1e21_V_per_m2": 1.11, "asymmetry": 0.0, "isotope": "69Ga", "quadrupole_coupling_size_MHz": 4.6, "highest_NQR_line_MHz": 2.3}}}, "structure": {"cell": {"a": 4.072, "c": 11.713}, "sites": [["Ca", "2a", 0, 0, 0], ["Mg", "2c", 0, 0.5, 0.25], ["Pt", "4e", 0, 0, 0.3876], ["Ga", "2d", 0, 0.5, 0.75]], "relaxed_in": "r²SCAN", "starting_structure": "a calculated one from the Alexandria database"}, "ground_state": {"method": "r²SCAN", "program": "dft", "energy_above_hull_meV_per_atom": 50, "magnetic_order": "none"}, "notes_on_the_results": {"notes": ["By Löwdin's projections in the DFT code, Pt's d orbitals hold 9.21 electrons, and dxy + dx²−y² − (dxz + dyz)/2 − dz² is +0.10, with z along the axis of Vzz. These counts move charge from anions to cations, so they compare only between sites with like neighbours, and to about 0.03 electron. A positive imbalance makes Vzz more positive, but uneven p orbitals, which aren't counted, often outweigh it.", "The gradient at Pt is what is left of large parts that cancel.", "At Ca, Mg and Ga, a coarser mesh of k-points may change the gradient by up to a quarter, or by 0.04 × 10²¹ V/m² where it is small."]}, "run_times": {"this_property": ["r²SCAN single point with electric field gradients (5 atoms, 4,000 k-points): 96 s on 4 vCPUs (Intel Xeon).", "r²SCAN single point with electric field gradients on a coarser k-mesh as a check (5 atoms, 1,944 k-points): 33 s on 4 vCPUs (Intel Xeon).", "r²SCAN single point (5 atoms, 864 k-points): 10 s on 4 vCPUs (AMD EPYC).", "Together these used 9.3 vCPU-minutes."]}}